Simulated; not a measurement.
{"formula": "SnP2S6", "space_group": "R3", "property": "an insulator's gap by GW with its levels iterated, and r²SCAN's screening held", "method": {"name": "evGW₀, starting from the crystal as relaxed in r²SCAN+rVV10", "program": "VASP 6.6.1; our DFT code", "as_run": ["evGW₀, by VASP on top of our DFT code's G₀W₀, on the structure that r²SCAN+rVV10 relaxed in our DFT code, without spin–orbit coupling or phonons. The levels in G are iterated, while the orbitals and the screening stay r²SCAN's."], "by_quantity": ["band gap, least direct gap: evGW₀"], "in_general": "The quasiparticle levels are put back into the Green's function until they reproduce themselves, while the orbitals and the screening stay r²SCAN's. That suits s and p semiconductors, and fails where r²SCAN's bands are poor. Spin–orbit coupling and phonons are left out. On nine simple solids it missed measured gaps, with phonons' effect removed, by 0.1 eV on average and 0.4 at worst. Our DFT code calculates the first step and VASP the further cycles. Our own scripts extrapolate the first step in plane waves and k-points, add the cycles' change, and interpolate onto denser bands."}, "notes": ["evGW₀, by VASP on top of our DFT code's G₀W₀, on the structure that r²SCAN+rVV10 relaxed in our DFT code, without spin–orbit coupling or phonons. The levels in G are iterated, while the orbitals and the screening stay r²SCAN's."], "structure": {"cell": {"a": 6.017, "c": 19.484}, "sites": [["Sn", "3a", 0, 0, 0], ["P", "3a", 0, 0, 0.2757], ["P", "3a", 0, 0, 0.3896], ["S", "9b", 0.0122, 0.3393, 0.0845], ["S", "9b", 0.0132, 0.676, 0.9148]], "relaxed_in": "r²SCAN+rVV10", "starting_structure": "a calculated one from the Materials Project"}, "values": {"band_gap_by_evGW₀_in_eV": 2.58, "least_direct_gap_by_evGW₀_in_eV": 2.83}, "notes_on_the_results": {"notes": ["Band gap by evGW₀: 2.58 eV, indirect, from a point near k = (0.68, −0.34, 0.05) to Γ. The least direct gap is 2.83 eV, at a point near k = (0.66, −0.35, 0.01). Here k is in the reciprocal axes of the conventional cell.", "Between the two edge states r²SCAN gives a gap of 1.58 eV, one step of GW from it gives 2.44 and evGW₀ gives 2.58.", "One step keeps only the share Z of the correction, 0.75 at the top and 0.78 at the bottom, and iterating the levels restores part of the rest.", "Convergence: the first step is our DFT code's, extrapolated in its k-mesh and basis, with a remainder that is fitted to higher cutoffs in small cells. What the cycles add to it is VASP's, on 16 k-points with the screening cut off at 100 eV. The numerical error is about ±0.08 eV, its largest part from the first step's extrapolations.", "Spin–orbit coupling changes r²SCAN's gap by under 0.02 eV, which isn't included."], "on_the_method": {"caveats": ["The numerical error is about ±0.08 eV, its largest part from the first step's extrapolations."], "uncertainty_of_the_calculation": {"band gap": "0.08 eV"}}}, "run_times": {"this_calculation": ["Our DFT code, G₀W₀@r²SCAN quasiparticle energies with their ground state, 5 runs (9 atoms): from 14 s (4 k-points, 492 bands, 100 eV screening cutoff) to 65 s (32 k-points, 492 bands, 100 eV screening cutoff) on 4 vCPUs (Intel Xeon), summing to 2.8 min.", "Our DFT code, G₀W₀@r²SCAN quasiparticle energies with their ground state (9 atoms, 4 k-points, 1,972 bands, 260 eV screening cutoff): 14 s on 16 vCPUs (Intel Xeon).", "Our DFT code, r²SCAN+rVV10 single point with band energies (9 atoms, 4×4×4 k-mesh, bands at 4 k-points): 4 s on 4 vCPUs (Intel Xeon 6975P-C).", "Our DFT code, r²SCAN single point, 2 runs (9 atoms): 7 s (4×4×4 k-mesh) and 12 s (200 k-points) on 4 vCPUs (AMD EPYC).", "Our DFT code, r²SCAN single point with band energies, 4 runs (9 atoms, 4×4×4 k-mesh): from 7 s (bands at 3 k-points) to 16 s (bands at 64 k-points) on 4 vCPUs, summing to 49 s.", "Our DFT code, r²SCAN+SOC single point with band energies (9 atoms, 4×4×4 k-mesh, with a search for the band edges over many further k-points): 12 s on 16 vCPUs (AMD EPYC)."]}}